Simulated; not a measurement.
{"formula": "LuNbB4", "space_group": "P6/mmm", "property": "relaxed structure and formation energy", "method": {"name": "r²SCAN", "program": "dft", "known_error": "On alloys and other crystals with few anions or none in our tests, it missed measured formation enthalpies by 0.05 eV per atom and volumes by 1.5% on average. Its competing phases and elements may have used any of our builds. Put on one zero, their energies agreed within 0.13 meV per atom in nine of ten, but about one magnetic run in fifty ended in another state."}, "notes": ["A learned potential took the relaxation's first steps, and DFT finished it. No distortion of lower symmetry was looked for, except any that an order of spins or orbitals brings, so the crystal may be unstable against one.", "The hull is built from a list of measured and predicted phases of these elements, in the same method. Most of those were relaxed by a learned potential and then loosely by DFT, which in a few left the potential's cell as it was.", "In our tests the cohesive energies of 22 transition metals missed by 0.4 eV per atom on average, and a compound carries its elements' errors in proportion.", "The states at the Fermi level are averaged over about 0.1 eV.", "The formation energy is relative to hcp Lu (ferromagnetic in r²SCAN, unlike the real metal; the moments lower that metal by about 25 meV per Lu atom), bcc Nb and α-rhombohedral B.", "Our list of phases has no other structure of this formula, so none was compared."], "values": {"formation_energy_eV_per_atom": -0.872, "energy_above_hull_meV_per_atom": 0, "cohesive_energy_eV_per_atom": 6.79, "band_gap_eV": 0.0, "states_at_fermi_level_per_eV_per_atom": 0.15, "unenhanced_sommerfeld_coefficient_mJ_per_K2_per_mol_of_atoms": 0.37, "density_g_per_cm3": 8.63, "volume_Å3_per_atom": 9.98, "magnetic_order": "none", "dimensions_of_bonding": 3, "is_polar": false, "nearest_neighbours_Å": {"B–B": 1.81, "Nb–B": 2.46, "Lu–B": 2.59}, "neighbours": {"Lu": "12 B at 2.59 Å, 6 Lu at 3.13 Å and 2 Nb at 3.53 Å", "Nb": "12 B at 2.46 Å, 6 Nb at 3.13 Å and 2 Lu at 3.53 Å", "B": "3 B at 1.81 Å, 3 Nb at 2.46 Å and 3 Lu at 2.59 Å"}, "lowest_mixture_of_other_formulas": [{"formula": "LuNb2B6", "space_group": "P6/mmm", "share_of_atoms": 0.5, "formation_energy_eV_per_atom": -0.83, "structure_is_by_analogy": true}, {"formula": "Lu2NbB6", "space_group": "P6/mmm", "share_of_atoms": 0.5, "formation_energy_eV_per_atom": -0.845, "structure_is_by_analogy": true}], "energy_above_that_mixture_meV_per_atom": -35}, "structure": {"cell": {"a": 3.127, "c": 7.068}, "sites": [["Lu", "1a", 0, 0, 0], ["Nb", "1b", 0, 0, 0.5], ["B", "4h", "1/3", "2/3", 0.263]], "relaxed_in": "r²SCAN", "before_relaxation": {"source": "a calculated one, made by putting other elements into a structure from the Materials Project or the Crystallography Open Database and relaxing it with the learned potential PET-OMat", "space_group": "P6/mmm", "cell": {"a": 3.146, "c": 7.089}, "sites": [["Lu", "1a", 0, 0, 0], ["Nb", "1b", 0, 0, 0.5], ["B", "4h", "1/3", "2/3", 0.2641]]}}, "notes_on_the_results": {"notes": ["The relaxed crystal is itself among the listed phases, one built by analogy with a form of TmNbB₄.", "No lower state came from starting with parallel spins.", "Its electrons could fill whole bands, but these overlap the next by at least 0.99 eV."]}, "run_times": {"relaxation_and_ground_state": ["r²SCAN single point, 5 runs (6 atoms): from 4 s (605 k-points, light settings) to 8 s (605 k-points, spin-polarised, light settings) on 4 vCPUs (Intel Xeon), summing to 30 s.", "r²SCAN relaxation (6 atoms, 864 k-points, 6 steps): 12 s on 4 vCPUs (Intel Xeon).", "r²SCAN single point with band energies (6 atoms, 1,014 k-points, bands at 300 k-points): 13 s on 4 vCPUs (Intel Xeon).", "Together these used 3.7 vCPU-minutes."]}}